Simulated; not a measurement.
{"formula": "RbPuVCl6", "space_group": "P-31c", "property": "altermagnetism and spin splitting", "method": {"name": "r²SCAN+U (U = 1 eV on Pu and 1 eV on V)", "program": "dft", "known_error": "Its classing of a given order agreed with a second analysis for all 137 antiferromagnets in our tests, so it is as sure as the calculated order and structure."}, "notes": ["The values leave out spin–orbit coupling.", "The remaining notes are on the crystal's structure and ground state.", "The moments on plutonium are the spins alone, without the orbital moment, which opposes the spin and is usually as large or larger. The real moments on plutonium, and their order, may be quite different, or they may vanish. With five 5f electrons plutonium's real moment is about 1 μB at most, and with six it is zero, so a larger spin here doesn't mean a larger real moment.", "In our tests on five chlorides and bromides, the gap in r²SCAN with a U was up to 1.5 eV too narrow.", "r²SCAN+U can choose the wrong magnetic order, or give one to a crystal that really has none."], "caution": "The crystal's structure or ground state is in some doubt; see the notes after the results.", "structure": {"cell": {"a": 6.819, "c": 14.535}, "sites": [["Rb", "2b", 0, 0, 0], ["Pu", "2c", "1/3", "2/3", 0.25], ["V", "2d", "2/3", "1/3", 0.25], ["Cl", "12i", 0.0253, 0.377, 0.6488]], "relaxed_in": "r²SCAN+U (U = 1 eV on Pu and 1 eV on V)", "starting_structure": "a calculated one from the Alexandria database"}, "values": {"is_altermagnet": false, "largest_spin_moment_within_a_sphere_μB": 4.72}, "ground_state": {"method": "r²SCAN+U", "program": "dft", "energy_above_hull_meV_per_atom": 30, "magnetic_order": "antiferromagnetic"}, "notes_on_the_results": {"notes": ["In the calculated order, spins are opposed in 2/3 of the Pu–V pairs at 3.94 Å. The real crystal's pattern can be another.", "It isn't an altermagnet, since a translation takes one spin's atoms to the other's, which makes the two spins' bands the same at every k-point. None of the orders that were searched is one.", "The remaining notes are on the crystal's structure and ground state.", "An order of the f orbitals shifts atoms by up to 0.03 Å, which is averaged out in the structure that is given.", "The ground state's band edges weren't searched for again with spin–orbit coupling, so its gap with that may be too wide."]}}